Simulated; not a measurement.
{"formula": "La2Mg4FePt", "space_group": "Amm2", "property": "magnetic ground state among collinear orders", "method": {"name": "r²SCAN", "program": "dft", "known_error": "On metals of V to Ni other than oxides and halides in our tests, it told rightly whether a magnet has a net moment or is an antiferromagnet in 82 of 96, made strong magnets' net moments 14% too large on average, and gave moments to 13 of 22 that have no magnetic order. Its competing phases and elements may have used any of our builds. Put on one zero, their energies agreed within 0.13 meV per atom in nine of ten, but about one magnetic run in fifty ended in another state."}, "notes": ["The moments are spins alone, and a site's is that within a sphere whose radius is about 0.4 of its atom's shortest bond.", "A label such as La1 counts that element's sites, in the structure's order.", "The values with spin–orbit coupling rest on a further run, with no atom moved and the spins started along c. All the others leave it out.", "Moments that are too large can reverse the polarisation's sign, as they do in iron.", "r²SCAN puts the magnetic metals Cr, Fe and Co too low in energy beside many of their compounds, so one that has been made can seem unstable, most of all where that element is among its competing phases.", "In our tests r²SCAN made most magnetic metals' net moments too large, a few by over half. A weak moment can be several times too large, and even a large one may not be real."], "caution": "Some of these results are doubtful; see the notes after them.", "values": {"magnetic_order": "ferromagnetic", "kind_of_order_is_decided_in_this_method": true, "net_moment_μB_per_formula_unit": 2.12, "magnetisation_T": 0.13, "site_moments_μB": {"La1": -0.15, "Fe": 2.73}, "spin_polarisation_at_fermi_level_percent": -5, "with_spin_orbit": {"sizes_of_spin_moments_μB": {"Fe": 2.73}, "net_spin_moment_μB_per_formula_unit": 2.18}, "without_it_on_the_same_k_points": {"sizes_of_spin_moments_μB": {"Fe": 2.73}, "net_spin_moment_μB_per_formula_unit": 2.17}, "list_of_orders": [{"order": "parallel spins", "energy_meV_per_magnetic_atom": 0}, {"order": "spins opposed in none of the Fe–Fe pairs at 4.35 Å, none at 5.61 Å and half at 8.41 Å", "energy_meV_per_magnetic_atom": 14.0}, {"order": "spins opposed in none of the Fe–Fe pairs at 4.35 Å, none at 5.61 Å and all at 8.41 Å", "energy_meV_per_magnetic_atom": 37}, {"order": "spins opposed in none of the Fe–Fe pairs at 4.35 Å, all at 5.61 Å and none at 8.41 Å", "energy_meV_per_magnetic_atom": 87}, {"order": "spins opposed in all of the Fe–Fe pairs at 4.35 Å, half at 5.61 Å and none at 8.41 Å", "energy_meV_per_magnetic_atom": 105}]}, "structure": {"cell": {"a": 8.415, "b": 4.346, "c": 10.342}, "sites": [["La", "2a", 0, 0, 0], ["La", "2b", 0.5, 0, 0.1139], ["Mg", "4c", 0.1963, 0, 0.7116], ["Mg", "4c", 0.3068, 0, 0.3982], ["Fe", "2a", 0, 0, 0.2765], ["Pt", "2b", 0.5, 0, 0.8281]], "relaxed_in": "r²SCAN", "starting_structure": "a calculated one from the Open Quantum Materials Database"}, "ground_state": {"method": "r²SCAN", "program": "dft", "energy_above_hull_meV_per_atom": 115}, "notes_on_the_results": {"notes": ["By their coarse meshes of k-points, the list's energies can be several meV off.", "The polarisation is averaged over about 0.1 eV, and is negative since it favours the minority spin.", "This is the lowest state found from eight collinear starts. The list's distances and energies, per Fe, are from rougher runs with fewer k-points, on the structure relaxed from parallel spins. With the full k-points, and relaxed only where that promised a gain, the best other state lies 10.6 meV per Fe higher. The best other state turns over less often than the simplest orders do, as with two layers up and two down, or unevenly, as with one spin in four. Against parallel spins, the lowest of the simplest lies at +30 meV per Fe with the full k-points. The list leaves out further states, from +102 up."]}}